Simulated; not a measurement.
{"formula": "URh2Ge2", "space_group": "P4/nmm", "property": "Bader charges", "method": {"name": "r²SCAN, with Bader's analysis of the density", "program": "our DFT code", "known_error": "In our tests on over 100 crystals, our DFT code's and VASP's mean charges of an element differed by 0.01 e in the median, and by about 0.3 e at most, in perchlorates, where our DFT code's match a calculation with all the electrons."}, "notes": ["Sites are numbered by element in the order of the structure's list, and are given only where an element's atoms differ by 0.05 e or more.", "A Bader charge is not an oxidation state: in a salt it's usually smaller, and in an alloy it also counts how the atoms share the space.", "Our own script averages the atoms' charges, and gives any maximum of the density on a bond between two like atoms of a non-metal or metalloid to those atoms.", "Electrons between the atoms, as in an electride, count as an atom's unless the density has a maximum there.", "The values leave out spin–orbit coupling.", "The remaining notes are on the crystal's structure and ground state.", "A real form can lie above another if it is made at high pressure or temperature. DFT can also misrank two forms, as r²SCAN puts rutile above anatase, and hcp Co above bcc.", "A partly filled 5f shell has several states in r²SCAN, and a calculation can end in one that is up to 0.1 eV per atom above the lowest, with another gap and another ranking of the magnetic orders. In our tests, r²SCAN's volumes for metals with moments on uranium ran from 4% too small to 7% too large.", "DFT can miss strong correlation in the 5f bands of uranium, so the real states at the Fermi level may be quite different.", "r²SCAN can give a metal moments that are too large, or that the real one lacks, and can choose the wrong order."], "caution": "The crystal's structure or ground state is in some doubt; see the notes after the results.", "structure": {"origin_choice": 2, "cell": {"a": 4.248, "c": 9.878}, "sites": [["U", "2c", 0.25, 0.25, 0.2581], ["Rh", "2a", 0.75, 0.25, 0], ["Rh", "2c", 0.25, 0.25, 0.6266], ["Ge", "2b", 0.75, 0.25, 0.5], ["Ge", "2c", 0.25, 0.25, 0.8696]], "relaxed_in": "r²SCAN", "starting_structure": "a calculated one from the Materials Project"}, "values": {"mean_charges_e": {"U": 1.66, "Rh": -0.86, "Ge": 0.03}, "charges_of_unlike_sites_e": {"Rh1": -0.68, "Rh2": -1.03}, "mean_basin_volumes_Å3": {"U": 21.0, "Rh": 18.8, "Ge": 15.2}}, "ground_state": {"method": "r²SCAN", "program": "our DFT code", "energy_above_hull_meV_per_atom": 7, "magnetic_order": "antiferromagnetic"}, "notes_on_the_results": {"notes": ["The remaining notes are on the crystal's structure and ground state.", "The crystal lies 7 meV per atom above another structure of this formula, one from the Materials Project in space group I4/mmm.", "The ground state's moments on uranium are the spins alone, without the orbital moments that spin–orbit coupling brings. The real moments on uranium, and their order, may be quite different, and in many such metals they vanish."]}, "run_times": {"this_property": ["Our DFT code, r²SCAN single point with Bader charges (20 atoms, 256 k-points, spin-polarised): 63 s on 16 vCPUs (AMD EPYC)."]}}